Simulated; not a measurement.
{"formula": "La2CoInBi", "space_group": "P4/mmm", "property": "plasma frequency and Fermi velocity", "method": {"name": "r²SCAN+rVV10", "program": "The DFT code and BoltzTraP2 26.3.1", "known_error": "In our tests on 28 metals, its plasma frequencies missed the measured ones by 13% in the median and were mostly too high, most of all in the magnets Fe and FeSn, at 1.7 and 2.6 times the measured."}, "notes": ["BoltzTraP2 interpolated the bands from 150 irreducible k-points. The sums over the Fermi surface are at 300 K, without spin–orbit coupling. The plasma frequency is Drude's, unscreened. All electrons are taken to have one mean free path λ, which isn't calculated. Correlations that make electrons heavier are left out.", "The remaining notes are on the crystal's structure and ground state.", "r²SCAN puts the magnetic metals Cr, Fe and Co too low in energy beside many of their compounds, so one that has been made can seem unstable, most of all where that element is among its competing phases."], "structure": {"cell": {"a": 5.239, "c": 4.933}, "sites": [["La", "2e", 0, 0.5, 0.5], ["Co", "1b", 0, 0, 0.5], ["In", "1a", 0, 0, 0], ["Bi", "1c", 0.5, 0.5, 0]], "relaxed_in": "r²SCAN+rVV10", "starting_structure": "a calculated one from the Alexandria database"}, "values": {"plasma_frequency_eV": 3.58, "rms_fermi_velocity_1e5_m_per_s": 5.38, "resistivity_times_mean_free_path_1e-16_ohm_m2": 21.9, "lowest_plasma_frequency_eV": 3.24, "highest_plasma_frequency_eV": 3.74, "resistivity_times_mean_free_path_along_best_axis_1e-16_ohm_m2": 20.1, "resistivity_times_mean_free_path_along_worst_axis_1e-16_ohm_m2": 26.4}, "ground_state": {"method": "r²SCAN+rVV10", "program": "dft", "energy_above_hull_meV_per_atom": 157, "magnetic_order": "none"}, "notes_on_the_results": {"notes": ["The plasma frequency is 3.74 eV in the ab plane and 3.24 along c, with a root mean square of 3.58. On their own k-mesh, these sums have 0.46 states per eV and atom at the Fermi level.", "The resistivity times λ is 20.1 × 10⁻¹⁶ Ω m² in the ab plane and 26.4 along c, with a harmonic mean of 21.9."]}, "run_times": {"this_property": ["r²SCAN+rVV10 single point with band energies, 2 runs (5 atoms, 320 k-points): 12 s (bands at 150 k-points) and 15 s (bands at 70 k-points) on 4 vCPUs (AMD EPYC).", "r²SCAN+rVV10 single point with band energies (5 atoms, 320 k-points, bands at 320 k-points): 12 s on 16 vCPUs (AMD EPYC).", "BoltzTraP2, band interpolation and Boltzmann transport, 2 runs (5 atoms, 4 bands): 4 s (70 irreducible k-points) and 5 s (150 irreducible k-points) on 4 vCPUs (Intel Xeon).", "Together these used 5.6 vCPU-minutes."]}}